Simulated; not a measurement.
{"material": "amorphous SiO₂/largely crystalline HfO₂ with an oxide layer of 75% Al and 25% Nb", "family": "dipole layers between amorphous silica and largely crystalline hafnia", "design": {"dopant": "Nb", "codopant": "Al", "share": 75}, "added_cations_1e14_per_cm2": {"Al": 5.44, "Nb": 1.81}, "method": "Learned potentials made this structure. NEP89 quenched the two films, and PET-MAD relaxed them, and then, with every mass set to 25 u, melted the middle of the stack at 5000 K, held it at 3200 K for 4.5 ps, cooled it to 1400 K in 9 ps and then to 100 K, and relaxed it. r²SCAN at 500 eV (PAW, Γ point, dipole correction) then relaxed it for up to 12 steps, towards 0.12 eV/Å. Atoms tagged 0 stayed where the potentials put them, and those tagged 2 moved as one body. The undoped stacks' and crystalline oxides' values were calculated beforehand in the DFT code, with the same PAW files. A threshold shift is the vacuum step of a blank, which is the same stack with a layer of HfO₂, less this stack's.", "check_against_measurements": "This method missed its check: for six elements, differences between mean shifts were 0.32 V off, where 0.25 was allowed and predicting no change gives 0.44. That supports a large change's direction, and not its size. The other quantities are unchecked. Measured with Al alone, in other stacks: +40 mV for each 10¹⁴/cm² (Suarez-Segovia et al., IEEE Electron Device Letters), and +0.12 V for 0.56 nm of its oxide (Zheng et al., IEEE Transactions on Electron Devices, 2022). No measured shift was compared for Nb.", "limits": "There is no silicon channel, gate metal or fixed charge, and the layer was put at the interface by hand. The potentials have no explicit long-range electrostatics. PET-MAD's energies favour large dipoles more than r²SCAN's do, so it probably exaggerates differences between layers. The slab's free faces can set its gap. The melt's height is fixed by an assumed volume for each oxide, which the added thickness mostly repeats.", "note": "This is one small glass. Its step scatters from glass to glass by 0.6 to 1.2 V, depending on the layer, so only the mean of many is a prediction. A state's shares are as the DFT code divides it among the atoms, and another division would give other shares.", "zero_of_the_shifts": "The blank only adds HfO₂ to HfO₂, which should shift nothing, yet its vacuum step lies 0.26 ± 0.05 V from that of the stack with no layer, for an unknown cause. So the zero of these shifts is unsure by about that much, and those from the blank were mostly more negative than the measured ones.", "threshold_shift_of_all_cells_V": {"mean": 0.291, "standard_error": 0.074, "cells": 128, "mean_from_the_stack_with_no_layer": 0.556}, "r2SCAN": {"vacuum_step_hafnia_less_silica_eV": -2.527, "slab_gap_eV": 3.608, "highest_filled_state_shares": {"O": 0.96, "Si": 0.03, "Hf": 0.0, "Al": 0.01, "Nb": 0.0}, "lowest_empty_state_shares": {"O": 0.37, "Si": 0.0, "Hf": 0.38, "Al": 0.0, "Nb": 0.25}, "threshold_shift_V": 1.232, "largest_force_left_eV_per_angstrom": 0.091, "dopants": {"Al": {"effective_coordination_number": 4.05, "oxygen_bond_angstrom": 1.774, "share_of_its_oxygens_on_Si": 0.39, "share_of_its_oxygens_on_Hf": 0.52}, "Nb": {"effective_coordination_number": 3.83, "oxygen_bond_angstrom": 1.854, "share_of_its_oxygens_on_Si": 0.0, "share_of_its_oxygens_on_Hf": 0.62}}, "Si_O_Si_bridges": 42, "oxygens_on_one_Si": 12, "O_O_bonds": 0}, "structure_from_the_learned_potentials": {"cell_angstrom": [10.5, 10.5, 29.0], "elements": "O O Si O O O O Si O O O Si O O O Si O Si Si O O O O O O O Si O Si Si O O O Si O O Si O Si O Si O O O O Si O O Si O Si O O O O Si O O Si O O Si Si O O Si Si O Si Si O O O O Hf O O O O O O O O O Hf Hf O Hf Hf O O Hf O Hf O O O Hf O Hf Hf O O O O O O Hf Hf O O O Hf Hf O O Hf O Hf O O Hf O O O Hf O O O O Hf Hf O Hf O O O Hf O O O O Hf Hf O Al O O Al O O O O O O O Nb Al O O Al Nb O O Al Al", "tags": "1000100110000110010010110010011010101111100110011111001110000100111100112212111222122212111221121121212122212211121212112222122111122211211121211111111111111111111111", "positions_angstrom": [[6.24, 9.108, 10.002], [10.329, 9.98, 5.552], [3.38, 1.358, 6.256], [6.757, 5.049, 8.449], [0.961, 6.542, 13.651], [6.169, 8.656, 5.752], [4.841, 9.188, 7.934], [2.078, 9.614, 11.06], [8.507, 2.689, 15.417], [3.032, 5.545, 5.327], [8.821, 7.913, 5.628], [7.364, 7.682, 6.296], [7.902, 3.769, 6.48], [7.837, 7.327, 10.559], [3.481, 2.28, 10.684], [0.332, 0.782, 6.371], [10.494, 8.426, 7.661], [4.233, 2.087, 9.26], [10.331, 9.633, 8.75], [9.469, 2.91, 8.476], [9.232, 4.491, 10.632], [4.723, 3.605, 9.076], [5.175, 5.88, 10.262], [5.315, 0.901, 9.474], [10.488, 4.592, 6.772], [1.016, 7.548, 5.362], [10.235, 3.566, 9.798], [3.54, 8.05, 5.99], [9.413, 3.357, 6.916], [4.585, 5.827, 11.759], [2.284, 2.777, 12.834], [0.295, 0.471, 7.974], [0.371, 2.512, 10.834], [10.304, 8.426, 6.03], [1.589, 7.479, 16.374], [1.853, 0.997, 5.935], [7.368, 7.124, 12.107], [5.689, 6.92, 12.512], [3.804, 2.811, 12.198], [1.725, 0.537, 11.705], [9.303, 9.953, 16.948], [9.912, 2.078, 6.048], [6.963, 6.157, 5.992], [6.743, 3.866, 10.781], [0.893, 4.567, 9.238], [3.625, 4.202, 6.093], [1.872, 6.428, 7.493], [2.169, 8.69, 12.363], [7.596, 8.451, 9.402], [3.522, 9.604, 10.241], [5.861, 4.566, 9.652], [0.25, 10.411, 17.497], [3.558, 1.579, 7.862], [3.666, 2.724, 5.404], [4.921, 1.826, 12.87], [4.91, 9.82, 9.43], [3.712, 6.723, 14.398], [4.324, 0.111, 5.788], [2.386, 6.914, 6.009], [5.187, 4.408, 6.461], [7.48, 7.823, 7.895], [8.037, 4.253, 11.687], [4.714, 9.126, 6.333], [2.556, 3.998, 7.317], [7.848, 8.342, 13.02], [1.02, 1.88, 12.202], [5.68, 0.774, 13.829], [0.884, 9.326, 9.964], [6.7, 4.818, 6.838], [1.29, 4.928, 7.729], [10.418, 1.667, 13.361], [8.806, 9.554, 9.324], [6.349, 5.707, 23.608], [1.098, 8.461, 21.848], [4.512, 5.399, 15.996], [1.09, 5.733, 21.656], [0.291, 2.776, 17.389], [4.096, 6.652, 17.473], [1.145, 8.477, 18.786], [4.602, 8.463, 21.836], [4.601, 0.488, 21.651], [6.349, 0.457, 23.604], [8.192, 3.076, 12.698], [2.846, 5.708, 23.602], [9.851, 9.581, 22.145], [8.097, 1.744, 23.241], [2.688, 3.4, 17.632], [8.097, 6.993, 23.238], [0.921, 0.054, 19.399], [8.223, 0.296, 17.892], [2.496, 1.288, 15.766], [4.598, 1.746, 23.235], [4.597, 3.211, 21.846], [4.117, 0.781, 19.578], [6.294, 4.505, 20.001], [9.848, 8.146, 23.673], [0.983, 5.36, 18.34], [1.137, 3.414, 19.167], [6.346, 8.148, 23.66], [4.43, 5.688, 19.409], [4.598, 6.998, 23.23], [9.908, 4.42, 20.062], [6.346, 2.898, 23.669], [9.58, 9.792, 20.045], [1.094, 3.209, 21.845], [9.846, 5.704, 23.608], [8.104, 8.458, 21.848], [8.181, 5.43, 19.44], [9.844, 4.328, 22.138], [9.845, 2.896, 23.666], [8.679, 8.418, 17.401], [10.147, 1.768, 19.67], [7.997, 8.528, 19.34], [2.845, 4.329, 22.138], [2.849, 9.787, 20.089], [2.852, 8.147, 23.659], [2.896, 8.29, 17.715], [9.852, 0.455, 23.617], [9.196, 3.778, 16.759], [3.807, 10.31, 17.835], [2.846, 2.897, 23.665], [2.851, 9.58, 22.134], [8.104, 0.482, 21.66], [4.6, 5.733, 21.653], [9.416, 7.048, 19.756], [1.097, 1.744, 23.237], [2.853, 0.456, 23.602], [2.348, 1.697, 19.479], [3.892, 8.985, 15.79], [6.637, 9.825, 20.02], [5.219, 8.104, 14.501], [6.348, 4.329, 22.14], [8.095, 3.204, 21.845], [1.095, 6.995, 23.237], [3.062, 7.132, 19.586], [6.926, 8.621, 15.505], [8.096, 5.732, 21.656], [0.957, 6.696, 19.706], [5.254, 1.033, 15.367], [5.189, 4.38, 17.694], [1.094, 0.486, 21.656], [2.952, 4.441, 20.016], [6.355, 9.58, 22.134], [8.215, 1.212, 19.611], [0.37, 4.516, 15.617], [6.223, 3.342, 18.624], [9.229, 10.061, 15.351], [9.194, 6.918, 15.246], [2.471, 7.154, 13.051], [5.28, 9.749, 13.426], [3.103, 6.328, 11.716], [7.992, 3.21, 18.458], [8.299, 5.604, 17.356], [5.911, 1.776, 19.258], [4.52, 4.287, 12.329], [6.751, 6.963, 19.256], [1.955, 3.03, 16.055], [7.937, 9.497, 14.323], [7.899, 5.656, 12.506], [7.379, 0.668, 13.763], [8.75, 1.96, 13.841], [0.44, 6.417, 15.36], [6.21, 6.296, 15.533], [3.227, 4.099, 15.18], [3.894, 0.238, 16.085], [7.753, 7.105, 16.264]]}, "structure_after_r2SCAN": {"cell_angstrom": [10.5, 10.5, 29.0], "elements": "O O Si O O O O Si O O O Si O O O Si O Si Si O O O O O O O Si O Si Si O O O Si O O Si O Si O Si O O O O Si O O Si O Si O O O O Si O O Si O O Si Si O O Si Si O Si Si O O O O Hf O O O O O O O O O Hf Hf O Hf Hf O O Hf O Hf O O O Hf O Hf Hf O O O O O O Hf Hf O O O Hf Hf O O Hf O Hf O O Hf O O O Hf O O O O Hf Hf O Hf O O O Hf O O O O Hf Hf O Al O O Al O O O O O O O Nb Al O O Al Nb O O Al Al", "tags": "1000100110000110010010110010011010101111100110011111001110000100111100112212111222122212111221121121212122212211121212112222122111122211211121211111111111111111111111", "positions_angstrom": [[6.237, 9.153, 9.995], [10.329, 9.98, 5.552], [3.38, 1.358, 6.256], [6.757, 5.049, 8.449], [0.567, 6.509, 13.337], [6.169, 8.656, 5.752], [4.841, 9.188, 7.934], [2.056, 9.639, 11.052], [8.087, 2.591, 15.301], [3.032, 5.545, 5.327], [8.821, 7.913, 5.628], [7.364, 7.682, 6.296], [7.902, 3.769, 6.48], [7.693, 7.24, 10.466], [3.296, 2.312, 10.581], [0.332, 0.782, 6.371], [10.494, 8.426, 7.661], [4.193, 2.106, 9.247], [10.331, 9.633, 8.75], [9.469, 2.91, 8.476], [9.18, 4.546, 10.621], [4.723, 3.605, 9.076], [5.054, 5.907, 10.149], [5.275, 0.933, 9.52], [10.488, 4.592, 6.772], [1.016, 7.548, 5.362], [10.177, 3.59, 9.794], [3.54, 8.05, 5.99], [9.413, 3.357, 6.916], [4.354, 5.858, 11.593], [2.042, 2.84, 12.727], [0.295, 0.471, 7.974], [0.186, 2.448, 10.809], [10.304, 8.426, 6.03], [1.102, 7.432, 16.092], [1.853, 0.997, 5.935], [7.149, 7.124, 11.994], [5.446, 6.939, 12.387], [3.551, 2.875, 12.087], [1.629, 0.527, 11.749], [8.752, 9.943, 16.752], [9.912, 2.078, 6.048], [6.963, 6.157, 5.992], [6.658, 3.92, 10.798], [0.878, 4.55, 9.243], [3.625, 4.202, 6.093], [1.872, 6.428, 7.493], [2.163, 8.688, 12.343], [7.571, 8.454, 9.385], [3.502, 9.646, 10.245], [5.824, 4.6, 9.626], [-0.329, 10.456, 17.312], [3.558, 1.579, 7.862], [3.666, 2.724, 5.404], [4.645, 1.915, 12.81], [4.894, 9.846, 9.425], [3.315, 6.657, 14.18], [4.324, 0.111, 5.788], [2.386, 6.914, 6.009], [5.187, 4.408, 6.461], [7.48, 7.823, 7.895], [7.968, 4.31, 11.664], [4.714, 9.126, 6.333], [2.556, 3.998, 7.317], [7.624, 8.409, 12.797], [0.827, 1.846, 12.179], [5.36, 0.796, 13.701], [0.879, 9.331, 9.96], [6.7, 4.818, 6.838], [1.29, 4.928, 7.729], [10.232, 1.616, 13.359], [8.812, 9.526, 9.351], [5.719, 5.731, 23.387], [0.469, 8.485, 21.627], [4.037, 5.408, 15.758], [0.461, 5.757, 21.435], [-0.222, 2.771, 17.198], [3.538, 6.618, 17.243], [0.577, 8.479, 18.512], [3.973, 8.487, 21.615], [3.972, 0.512, 21.43], [5.719, 0.481, 23.383], [8.167, 3.14, 12.671], [2.217, 5.732, 23.381], [9.222, 9.605, 21.924], [7.467, 1.768, 23.02], [2.142, 3.449, 17.463], [7.468, 7.017, 23.017], [0.333, 0.057, 19.186], [7.621, 0.212, 17.716], [2.113, 1.295, 15.621], [3.969, 1.77, 23.014], [3.968, 3.235, 21.624], [3.54, 0.765, 19.352], [5.691, 4.513, 19.781], [9.219, 8.169, 23.452], [0.356, 5.37, 18.134], [0.558, 3.422, 18.976], [5.717, 8.172, 23.439], [3.828, 5.662, 19.151], [3.969, 7.022, 23.008], [9.287, 4.431, 19.848], [5.717, 2.922, 23.448], [8.982, 9.803, 19.838], [0.465, 3.232, 21.624], [9.216, 5.728, 23.387], [7.475, 8.482, 21.627], [7.588, 5.462, 19.209], [9.214, 4.352, 21.917], [9.216, 2.92, 23.445], [8.167, 8.396, 17.174], [9.55, 1.778, 19.458], [7.387, 8.564, 19.096], [2.215, 4.353, 21.917], [2.245, 9.795, 19.878], [2.222, 8.171, 23.438], [2.347, 8.264, 17.467], [9.222, 0.479, 23.396], [8.707, 3.788, 16.568], [3.305, 10.251, 17.634], [2.216, 2.921, 23.444], [2.222, 9.604, 21.913], [7.474, 0.506, 21.439], [3.97, 5.757, 21.432], [8.806, 7.083, 19.546], [0.467, 1.768, 23.016], [2.223, 0.48, 23.381], [1.768, 1.686, 19.241], [3.438, 8.961, 15.562], [5.988, 9.811, 19.808], [4.772, 8.119, 14.269], [5.719, 4.353, 21.918], [7.465, 3.228, 21.624], [0.466, 7.019, 23.016], [2.467, 7.117, 19.329], [6.494, 8.606, 15.234], [7.466, 5.756, 21.435], [0.348, 6.728, 19.471], [4.899, 0.962, 15.246], [4.645, 4.365, 17.471], [0.464, 0.51, 21.435], [2.329, 4.449, 19.813], [5.725, 9.604, 21.913], [7.629, 1.234, 19.388], [-0.138, 4.497, 15.388], [5.661, 3.336, 18.413], [8.758, 10.091, 15.162], [8.751, 6.899, 15.019], [2.137, 7.052, 12.821], [4.978, 9.785, 13.236], [2.859, 6.319, 11.467], [7.424, 3.192, 18.245], [7.774, 5.611, 17.144], [5.332, 1.784, 19.072], [4.279, 4.341, 12.216], [6.167, 6.984, 18.999], [1.46, 3.009, 15.878], [7.51, 9.52, 14.094], [7.714, 5.697, 12.488], [7.041, 0.714, 13.576], [8.513, 1.891, 13.747], [-0.014, 6.378, 15.041], [5.747, 6.313, 15.364], [2.696, 4.113, 15.023], [3.478, 0.206, 15.894], [7.297, 7.093, 16.029]]}, "run_times": ["melt and quench of 2 cells with the learned potential PET-MAD, 64 runs (166 atoms): 2,433 to 7,485 s each on 4 vCPUs (AMD EPYC, Intel Xeon).", "r²SCAN relaxation, 128 runs (166 atoms): 93 to 1,123 s each on 16 vCPUs (AMD EPYC, Intel Xeon).", "HSE06 single point, 4 runs (166 atoms): 483 to 681 s each on 16 vCPUs (AMD EPYC)."]}